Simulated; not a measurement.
{"formula": "MnCr2NbO8", "space_group": "Cmmm", "property": "orbital make-up of the electronic states", "method": {"name": "r²SCAN+U (U = 1.7 eV on Mn and 1 eV on Cr), with Löwdin's projections of the states", "program": "our DFT code", "known_error": "In our tests on eleven compounds of Cr to Ni, VASP's U, which acts on other orbitals than our DFT code's, gave the d states 1 to 9 points more of the valence edge, in one made the lowest empty state another band's, and moved the d states' centre up by up to 0.4 eV and the anion's p down by up to 0.6 in the five where those were compared, while another choice of orbitals often changes a share by 10 to 60% of itself."}, "notes": ["Our DFT code projects the states on free atoms' orbitals, made orthogonal by Löwdin's method, and our own script averages over energy, so counts and shares are approximate.", "A shell's centre is the mean energy of the middle 80% of its filled states, over all its element's atoms, and its marks are the means around their 10% and 90% points. Its count includes its share of the bonds, so a formally empty shell has one too.", "What a shell has below the lowest energy that is counted, as in the 2s bands of N, O and F, is left out, so its count can be short.", "Energies are from the valence-band top, and states are counted down to −12 eV. A shell may have gaps between its marks, so its centre is a mean and needn't be a level. Weight in a distant band can pull a mark far out, and the centre too.", "The U lowers the filled states of the shell that it acts on and raises the empty ones, so these figures depend on its size.", "The shares of the highest filled and the lowest empty state are means over any states that are degenerate with them. Those within 0.3 eV can differ, since a flatter band nearby can outweigh that state.", "The rest of the states lies in shells that aren't named, such as most elements' outer s, or in no orbital, as between the atoms. Most metals' empty p shells aren't projected on, so their neighbours' counts and shares take in part of that weight.", "The remaining notes are on the crystal's structure and ground state.", "In our tests on oxides, the gap in r²SCAN with a U missed measured ones by 0.5 eV on average, and was about as often too wide as too narrow.", "r²SCAN+U can choose the wrong magnetic order, or give one to a crystal that really has none."], "caution": "The crystal's structure or ground state is in some doubt; see the notes after the results.", "values": {"filled_shells": {"Mn 3d": {"electrons_per_atom": 4.8, "centre_eV": -4.76, "lower_mark_eV": -6.6, "upper_mark_eV": -2.0}, "Cr 3d": {"electrons_per_atom": 4.0, "centre_eV": -2.83, "lower_mark_eV": -5.8, "upper_mark_eV": -0.4}, "Nb 4d": {"electrons_per_atom": 2.4, "centre_eV": -4.93, "lower_mark_eV": -6.6, "upper_mark_eV": -2.3}, "O 2p": {"electrons_per_atom": 4.9, "centre_eV": -3.65, "lower_mark_eV": -6.1, "upper_mark_eV": -1.4}}, "shares_within_0.3_eV_of_the_valence_band_top_percent": {"O 2p": 48, "Cr 3d": 43, "Mn 3d": 3, "Nb 4d": 2, "the rest": 3}, "shares_within_0.3_eV_of_the_conduction_band_bottom_percent": {"O 2p": 48, "Cr 3d": 45, "Nb 4d": 2, "Mn 3d": 1, "the rest": 3}, "shares_of_the_highest_filled_state_percent": {"Cr 3d": 51, "O 2p": 45, "Mn 3d": 1, "the rest": 3}, "shares_of_the_lowest_empty_state_percent": {"O 2p": 48, "Cr 3d": 45, "Mn 3d": 2, "the rest": 4}}, "structure": {"cell": {"a": 6.383, "b": 6.437, "c": 5.92}, "sites": [["Mn", "2a", 0, 0, 0], ["Cr", "4l", 0, 0.5, 0.2429], ["Nb", "2d", 0, 0, 0.5], ["O", "4g", 0.3017, 0, 0], ["O", "4h", 0.309, 0, 0.5], ["O", "8n", 0, 0.1954, 0.2427]], "relaxed_in": "r²SCAN+U (U = 1.7 eV on Mn and 1 eV on Cr)", "starting_structure": "a calculated one from the Alexandria database"}, "ground_state": {"method": "r²SCAN+U", "program": "our DFT code", "energy_above_hull_meV_per_atom": 37, "magnetic_order": "antiferromagnetic"}, "notes_on_the_results": {"notes": ["The remaining notes are on the crystal's structure and ground state.", "In its magnetic order, a distortion strains the crystal by up to 0.2% and shifts atoms by up to 0.04 Å, which is averaged out in the structure that is given.", "The electrons with a U may settle in several states, and this is the lowest that a search found in this cell."]}, "run_times": {"this_property": ["Our DFT code, r²SCAN+U single point with density of states (24 atoms, 140 k-points, 720-point k-mesh for the density of states, spin-polarised): 2.5 min on 16 vCPUs (AMD EPYC)."]}}